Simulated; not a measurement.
{"formula": "BaCo(PO4)F", "space_group": "P2_12_12_1", "property": "electronic permittivity and Born charges", "method": {"name": "HSE06 perturbation theory, with the ions held, on the structure from r²SCAN+U (U = 2.3 eV on Co), in its magnetic order and averaged over that order's domains", "program": "dft", "known_error": "In our tests of HSE06 on 15 magnetic insulators, beside four in which it gave no value or didn't finish, the electronic permittivity was typically 6% from the measured one, and no crystal's mean error was much over 10%, except in two compounds of Eu, whose values were 20 and 51% too high."}, "notes": ["The indices and the reflectance, at normal incidence, hold well below the gap and above the vibrations, and the polarisability is by Clausius and Mossotti's relation. A single permittivity is a mean over directions, and the single index and the reflectance follow from the mean electronic permittivity. The principal indices are listed lowest first, and the birefringence is their spread.", "Tensors have x along a and y in the plane of a and b, and a Born tensor is that of the atom at its site's listed position, with a row for each direction of the field. An element's sites are numbered in the structure's order.", "The structure's stability wasn't tested in HSE06.", "The remaining notes are on the crystal's structure and ground state.", "In our tests on oxides, the gap in r²SCAN with a U missed measured ones by 0.5 eV on average, and was about as often too wide as too narrow.", "r²SCAN+U can choose the wrong magnetic order, or give one to a crystal that really has none."], "values": {"electronic_permittivity": 2.91, "refractive_index": 1.71, "principal_refractive_indices": [1.697, 1.711, 1.712], "birefringence": 0.014, "reflectance_below_the_gap": 0.068, "electronic_polarisability_Å3_per_formula_unit": 9.84, "electronic_permittivity_tensor": [[2.93, 0, 0], [0, 2.88, 0], [0, 0, 2.93]], "born_charges_e": [{"site": "Ba", "mean": 2.77, "tensor": [[2.8, 0.06, 0.04], [0.13, 2.72, -0.17], [-0.04, -0.09, 2.78]]}, {"site": "Co", "mean": 2.29, "tensor": [[2.12, 0.01, -0.27], [0.03, 2.45, -0.08], [-0.14, 0.07, 2.32]]}, {"site": "P", "mean": 3.53, "tensor": [[3.49, -0.05, -0.16], [-0.07, 3.52, 0.03], [0.29, 0.19, 3.59]]}, {"site": "O1", "mean": -1.82, "tensor": [[-1.42, -0.25, -0.15], [-0.24, -2.72, -0.19], [-0.21, -0.08, -1.32]]}, {"site": "O2", "mean": -1.82, "tensor": [[-1.89, 0.06, 0.41], [0.08, -1.32, -0.23], [0.35, -0.22, -2.24]]}, {"site": "O3", "mean": -1.84, "tensor": [[-1.51, 0.33, -0.25], [0.38, -1.79, 0.65], [-0.3, 0.62, -2.21]]}, {"site": "O4", "mean": -1.8, "tensor": [[-2.39, 0.13, 0.08], [0.12, -1.41, -0.07], [0.18, -0.04, -1.59]]}, {"site": "F", "mean": -1.32, "tensor": [[-1.19, -0.04, 0.02], [-0.04, -1.45, 0.06], [-0.04, 0.06, -1.31]]}]}, "structure": {"cell": {"a": 4.823, "b": 9.058, "c": 9.692}, "sites": [["Ba", "4a", 0.0166, 0.2395, 0.3101], ["Co", "4a", 0.0232, 0.4497, 0.9129], ["P", "4a", 0.0361, 0.0768, 0.9049], ["O", "4a", 0.0448, 0.7368, 0.6288], ["O", "4a", 0.0498, 0.5362, 0.4456], ["O", "4a", 0.0991, 0.4743, 0.7016], ["O", "4a", 0.1448, 0.9413, 0.3947], ["F", "4a", 0.0192, 0.1716, 0.5754]], "relaxed_in": "r²SCAN+U (U = 2.3 eV on Co)", "starting_structure": "a measured one from the Crystallography Open Database"}, "ground_state": {"method": "r²SCAN+U", "program": "dft", "energy_above_hull_meV_per_atom": 0, "magnetic_order": "antiferromagnetic"}, "run_times": {"this_property": ["HSE06 single point (64 atoms, 6 k-points, spin-polarised): 2.7 h on 16 vCPUs (AMD EPYC).", "HSE06 DFPT permittivity and Born charges with their ground state (64 atoms, 6 k-points, spin-polarised): 4.6 h on 32 vCPUs (AMD EPYC).", "Together these used 191 vCPU-hours."]}}